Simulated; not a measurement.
{"formula": "K2RuTe3O12", "space_group": "R-3m", "property": "Mössbauer parameters", "of": {"nucleus": "99Ru"}, "method": {"name": "r²SCAN", "program": "dft", "known_error": "In our tests its isomer shifts missed 11 measured ones by 0.06 mm/s on average, of a range of 1.9."}, "notes": ["The parameters are for atoms at rest. Velocities are for the γ ray of 89.4 keV. The coupling is eQVzz, for the excited level's tabulated quadrupole moment Q of +231 mb (Stone, IAEA, INDC(NDS)-0833, 2021).", "The hyperfine field rests on the calculated magnetic order, leaves out its orbital and dipolar parts, which can be as large, and isn't given as a value. In our tests on two oxides, with parallel spins, it was 0.9 and 2.9 times the measured one.", "The isomer shift is against Ru metal, from the density at the nucleus by a straight line that is fitted to the measured shifts of 11 sites. Four of those are complex ions, which we calculated in salts of our own choice. We haven't compared this nucleus's calculated couplings with measured ones.", "Spin–orbit coupling is left out, which can move the gradients at and beside Te. In our tests it moved some heavy elements' by next to nothing, and Bi's in Bi₂Se₃ by over half.", "The gradients are those of the magnetic state, whose order, uneven filling of the orbitals or slight distortion can give a site a gradient or an asymmetry that the structure's symmetry forbids.", "The gradient at Ru depends on how its open d shell is filled, which spin–orbit coupling, left out here, can change. In our tests on four salts of Fe with nearly degenerate d orbitals, the splittings were mostly 1.6 to 3 times too large.", "The remaining notes are on the crystal's structure and ground state.", "The magnetic orders were compared without spin–orbit coupling, which is strong on Ru, and can change which is lowest.", "r²SCAN can choose the wrong magnetic order, or give one to a crystal that really has none."], "caution": "The crystal's structure or ground state is in some doubt; see the notes after the results.", "structure": {"cell": {"a": 7.216, "c": 17.121}, "sites": [["K", "6c", 0, 0, 0.3699], ["Ru", "3a", 0, 0, 0], ["Te", "9d", 0.5, 0, 0.5], ["O", "18h", 0.1312, 0.8688, 0.1903], ["O", "18h", 0.1356, 0.8644, 0.9414]], "relaxed_in": "r²SCAN", "starting_structure": "a guess, made by putting other elements into another crystal's structure, and relaxing or resizing it with learned potentials"}, "values": {"sites": {"Ru": {"isomer_shift_mm_per_s": -0.21, "quadrupole_coupling_mm_per_s": -1.17, "Vzz_1e21_V_per_m2": -15.1, "asymmetry": 0, "Vzz_axis": "along c", "contact_hyperfine_field_T": null}}}, "ground_state": {"method": "r²SCAN", "program": "dft", "energy_above_hull_meV_per_atom": 0, "magnetic_order": "antiferromagnetic"}, "notes_on_the_results": {"notes": ["At Ru the calculation gives a contact hyperfine field of size 37.4 T.", "By Löwdin's projections, Ru's d orbitals hold 6.10 electrons, and dxy + dx²−y² − (dxz + dyz)/2 − dz² is −0.58, with z along the axis of Vzz. These counts move charge from anions to cations, so they compare only between sites with like neighbours, and to about 0.03 electron. A positive imbalance makes Vzz more positive, but uneven p orbitals, which aren't counted, often outweigh it.", "The remaining notes are on the crystal's structure and ground state.", "Without a U, the gap in r²SCAN of a compound with moments on an open d shell can be several times too narrow."]}, "run_times": {"this_property": ["r²SCAN single point with electric field gradients (36 atoms, 98 k-points, spin-polarised): 17 s on 16 vCPUs (AMD EPYC).", "r²SCAN single point (36 atoms, 98 k-points, spin-polarised): 26 s on 16 vCPUs (AMD EPYC).", "Together these used 11 vCPU-minutes."]}}